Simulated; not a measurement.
{"material": "YAs on SiGe(110)", "family": "metallic compounds on silicon and germanium", "design": {"semiconductor": "SiGe", "face": "(110)", "contact": "YAs"}, "name": "YAs on SiGe(110)", "semiconductor": "SiGe", "semiconductor_face": "(110)", "contact": "YAs", "contact_structure": "rock salt", "contact_space_group": "Fm-3m", "spin": "none, so any magnetic order is left out", "terminating_element": null, "segregated_element": null, "method": "Periodic cells of alternating semiconductor and contact, each with two interfaces and its own orientation of the contact, which takes the strain. The learned potential PET-MAD chose each cell's endings and arrangement. Our DFT code then relaxed all but the semiconductor's middle in r²SCAN (PAW, 480 eV). A barrier joins r²SCAN's Fermi level to the bulk's HSE06 band edges through the electrostatic potential in that middle, with spin–orbit coupling in the valence edge. It and the interface energy are means of the cell's two interfaces. The interface energy is against the bulk semiconductor and the strained contact, whose strain energy is the learned potential's, at the chemical potentials given, which are in the middle of any range that is left free, and against the pure element for any added atoms. That with no reservoir has each cell at the potentials that favour it least, of those that the two crystals allow. A relaxation has settled once its forces are under 0.12 eV/Å and the next step promises under 0.03 eV, or once they are under 0.35 eV/Å and two steps have gained under 0.03 eV.", "check_against_measurements": {"summary": "This method failed its comparison with measurements on such contacts. Against published barriers of 12 compound contacts on Si and Ge, half of them sputtered nitrides and most with one reading, it was 0.30 eV off (root mean square). The difference between two contacts was 0.36 eV off, which is worse than the 0.26 eV of predicting none, and had the right sign in only 7 of 18 pairs that differ by 0.2 eV or more. Three of the nitrides, including the worst miss, had an amorphous layer at the interface, which the calculation lacks, but it fails without them too. SiGe and interface energies are unchecked. So these values are this method's, and aren't known to be a real contact's.", "properties": {}}, "notes": ["arsenic's chemical potential is against its layers as r²SCAN relaxed them, which lie much further apart than in grey arsenic", "every interface is clean and at 0 K; the search lets the outer 3 to 4 Å of each crystal mix, which for a reactive metal can take up most or all of the contact, as that may be only 11 Å thick", "the search is short and can miss the lowest arrangement, and the barriers have no image lowering or band bending", "the k-mesh is shifted to leave out the zone's centre, so states at a band's very edge aren't sampled; a negative barrier means that the Fermi level lies in the band, and its size is rough", "VASP supplied the band edges' small steps from the k-mesh to the true extrema, and the spin–orbit shift", "SiGe is an ordered crystal, which stands for the alloy with equal parts"], "electron_barrier_eV": 0.62, "hole_barrier_eV": 0.41, "hse06_band_gap_eV": 1.03, "interface_energy_J_per_m2": 1.04, "interface_energy_with_no_reservoir_J_per_m2": 1.72, "values_are": "means over the cells", "cells_without_a_result": 0, "barrier_standard_error_eV": 0.08, "barrier_standard_error_is": "from the 0.14 eV by which such a contact's cells usually scatter", "chemical_potentials_against_the_elements_eV": {"Si": 0.01, "Ge": 0.01, "Y": -1.83, "As": -1.83}, "cells": [{"contact_face": "(110)", "contact_strains_percent": [-4.8, -4.8], "area_angstrom2": 43.5, "formula": "As10Ge26Si24Y14", "electron_barrier_eV": 0.62, "hole_barrier_eV": 0.42, "interface_energy_J_per_m2": 0.73, "rough_electron_barriers_at_the_semiconductors_upper_and_lower_faces_from_the_field_in_its_middle_eV": [0.73, 0.51], "k_mesh": [4, 4, 1], "largest_force_eV_per_angstrom": 0.107, "relaxation_settled": true, "thickest_mixed_layer_angstrom": 0.0, "contact_atoms": 24, "contact_atoms_over_3.6_angstrom_from_the_semiconductors": 15, "structure_from_the_learned_potential": {"lattice_angstrom": [[3.921, 5.545, 0.0], [-3.921, 5.545, 0.0], [-1.876, 1.713, 37.063]], "species": ["As", "As", "Y", "Y", "Y", "Y", "Ge", "Si", "Si", "Si", "Ge", "Si", "Ge", "Ge", "Si", "Si", "Ge", "Si", "Si", "Ge", "Ge", "Si", "Si", "Ge", "Ge", "Si", "Si", "Ge", "Ge", "Si", "Si", "Ge", "Ge", "Si", "Si", "Ge", "Ge", "Si", "Si", "Ge", "Ge", "Si", "Si", "Ge", "Ge", "Ge", "Ge", "Si", "Si", "Ge", "Si", "Si", "Ge", "Ge", "Ge", "Ge", "Y", "Y", "Y", "Y", "As", "As", "Y", "Y", "As", "As", "Y", "Y", "As", "As", "Y", "Y", "As", "As"], "cartesian_positions_angstrom": [[0.008, 5.476, -14.379], [0.009, 10.999, -14.363], [-0.004, 8.225, -14.299], [0.016, 2.688, -14.228], [-1.972, 5.45, -12.319], [1.992, 5.444, -12.32], [1.788, 8.24, -11.903], [-1.823, 8.239, -11.909], [0.023, 3.515, -11.221], [0.013, 11.022, -10.013], [-1.961, 6.976, -9.795], [0.008, 5.444, -9.805], [1.989, 6.944, -9.756], [0.007, 9.756, -7.933], [-1.927, 8.332, -7.835], [1.935, 8.33, -7.825], [0.004, 4.128, -7.806], [-3.917, 5.541, -5.913], [0.001, 5.539, -5.869], [-1.95, 6.928, -5.884], [1.958, 6.924, -5.878], [-1.96, 8.317, -3.921], [-1.96, 2.772, -3.921], [0.0, 9.703, -3.921], [0.0, 4.158, -3.921], [0.0, 0.0, -1.96], [0.0, 5.545, -1.96], [-1.96, 6.931, -1.96], [1.96, 6.931, -1.96], [-1.96, 8.317, 0.0], [-1.96, 2.772, 0.0], [0.0, 9.703, 0.0], [0.0, 4.158, 0.0], [-3.921, 5.545, 1.96], [0.0, 5.545, 1.96], [-1.96, 6.931, 1.96], [1.96, 6.931, 1.96], [1.96, 2.772, 3.921], [-1.96, 2.772, 3.921], [0.0, 9.703, 3.921], [0.0, 4.158, 3.921], [-3.924, 5.542, 5.89], [-0.008, 5.55, 5.885], [-1.97, 6.929, 5.864], [1.959, 6.937, 5.907], [0.012, 9.662, 7.825], [-0.012, 4.155, 7.837], [-1.974, 8.307, 7.818], [1.974, 8.284, 7.918], [-2.055, 6.921, 9.766], [-0.034, 5.566, 9.794], [3.655, 5.342, 9.877], [1.924, 7.041, 9.965], [2.1, 3.635, 11.029], [-0.112, 4.389, 11.904], [0.354, 9.933, 12.034], [0.059, 1.622, 12.256], [0.09, 7.169, 12.322], [2.054, 4.402, 14.23], [-1.855, 4.403, 14.351], [2.057, 7.171, 14.346], [-1.889, 7.172, 14.348], [0.086, 7.173, 16.431], [0.092, 1.628, 16.436], [0.076, 9.946, 16.403], [0.117, 4.401, 16.41], [-1.87, 4.4, 18.535], [2.057, 4.401, 18.55], [-1.868, 7.174, 18.525], [2.05, 7.175, 18.527], [0.087, 7.176, 20.621], [0.096, 1.629, 20.62], [0.106, 9.949, 20.678], [0.08, 4.405, 20.669]]}, "structure_relaxed_in_r2scan": {"lattice_angstrom": [[3.921, 5.545, 0.0], [-3.921, 5.545, 0.0], [-1.88, 1.723, 37.034]], "species": ["As", "As", "Y", "Y", "Y", "Y", "Ge", "Si", "Si", "Si", "Ge", "Si", "Ge", "Ge", "Si", "Si", "Ge", "Si", "Si", "Ge", "Ge", "Si", "Si", "Ge", "Ge", "Si", "Si", "Ge", "Ge", "Si", "Si", "Ge", "Ge", "Si", "Si", "Ge", "Ge", "Si", "Si", "Ge", "Ge", "Si", "Si", "Ge", "Ge", "Ge", "Ge", "Si", "Si", "Ge", "Si", "Si", "Ge", "Ge", "Ge", "Ge", "Y", "Y", "Y", "Y", "As", "As", "Y", "Y", "As", "As", "Y", "Y", "As", "As", "Y", "Y", "As", "As"], "cartesian_positions_angstrom": [[0.005, 5.485, -14.299], [0.004, 10.984, -14.318], [-0.004, 8.226, -14.34], [0.011, 2.689, -14.252], [-2.006, 5.469, -12.274], [2.02, 5.457, -12.269], [1.761, 8.266, -11.834], [-1.827, 8.258, -11.843], [0.01, 3.542, -11.271], [0.013, 11.066, -9.968], [-1.938, 6.961, -9.768], [0.006, 5.408, -9.789], [1.962, 6.934, -9.731], [0.005, 9.778, -7.911], [-1.904, 8.33, -7.818], [1.912, 8.331, -7.806], [0.004, 4.095, -7.802], [-3.917, 5.55, -5.899], [0.003, 5.529, -5.867], [-1.944, 6.926, -5.874], [1.951, 6.924, -5.869], [-1.96, 8.317, -3.921], [-1.96, 2.772, -3.921], [0.0, 9.703, -3.921], [0.0, 4.158, -3.921], [0.0, 0.0, -1.96], [0.0, 5.545, -1.96], [-1.96, 6.931, -1.96], [1.96, 6.931, -1.96], [-1.96, 8.317, 0.0], [-1.96, 2.772, 0.0], [0.0, 9.703, 0.0], [0.0, 4.158, 0.0], [-3.921, 5.545, 1.96], [0.0, 5.545, 1.96], [-1.96, 6.931, 1.96], [1.96, 6.931, 1.96], [1.96, 2.772, 3.921], [-1.96, 2.772, 3.921], [0.0, 9.703, 3.921], [0.0, 4.158, 3.921], [-3.911, 5.544, 5.877], [-0.008, 5.547, 5.877], [-1.963, 6.938, 5.862], [1.963, 6.929, 5.894], [0.04, 9.677, 7.819], [-0.013, 4.147, 7.823], [-1.951, 8.326, 7.816], [1.977, 8.27, 7.892], [-2.03, 6.938, 9.755], [-0.008, 5.543, 9.774], [3.696, 5.37, 9.858], [1.93, 7.03, 9.951], [2.094, 3.626, 10.99], [-0.13, 4.365, 11.876], [0.376, 9.918, 11.982], [0.044, 1.607, 12.231], [0.093, 7.158, 12.293], [2.042, 4.404, 14.27], [-1.868, 4.407, 14.397], [2.04, 7.184, 14.3], [-1.898, 7.177, 14.3], [0.08, 7.183, 16.428], [0.078, 1.636, 16.434], [0.065, 9.955, 16.397], [0.116, 4.411, 16.4], [-1.88, 4.408, 18.523], [2.046, 4.407, 18.538], [-1.877, 7.179, 18.521], [2.041, 7.181, 18.525], [0.08, 7.18, 20.619], [0.088, 1.633, 20.618], [0.105, 9.952, 20.664], [0.064, 4.407, 20.658]]}}, {"contact_face": "(100)", "contact_strains_percent": [1.0, -4.8], "area_angstrom2": 65.2, "formula": "As20Ge38Si35Y21", "electron_barrier_eV": 0.61, "hole_barrier_eV": 0.42, "interface_energy_J_per_m2": 1.28, "rough_electron_barriers_at_the_semiconductors_upper_and_lower_faces_from_the_field_in_its_middle_eV": [0.76, 0.46], "k_mesh": [6, 2, 1], "largest_force_eV_per_angstrom": 0.113, "relaxation_settled": true, "thickest_mixed_layer_angstrom": 0.6, "contact_atoms": 41, "contact_atoms_over_3.6_angstrom_from_the_semiconductors": 28, "structure_from_the_learned_potential": {"lattice_angstrom": [[0.0, 5.545, 0.0], [-11.762, 0.0, 0.0], [-3.171, -1.461, 39.459]], "species": ["Y", "As", "As", "As", "Y", "As", "Y", "Y", "Y", "As", "Y", "Y", "As", "Y", "As", "As", "Ge", "Y", "Ge", "Ge", "Si", "Si", "Ge", "Ge", "Si", "Ge", "Si", "Si", "Ge", "Ge", "Si", "Ge", "Si", "Si", "Si", "Si", "Ge", "Ge", "Ge", "Si", "Si", "Si", "Ge", "Ge", "Ge", "Si", "Si", "Si", "Ge", "Ge", "Ge", "Si", "Si", "Si", "Ge", "Ge", "Ge", "Si", "Si", "Si", "Ge", "Ge", "Ge", "Si", "Si", "Si", "Ge", "Ge", "Ge", "Si", "Si", "Si", "Ge", "Ge", "Ge", "Si", "Si", "Ge", "Ge", "Ge", "Si", "Ge", "Si", "Ge", "Si", "Si", "Ge", "Ge", "Si", "Ge", "Y", "As", "As", "As", "Y", "Y", "As", "Y", "As", "Y", "As", "As", "Y", "Y", "Y", "As", "Y", "Y", "Y", "Y", "As", "As", "As", "As"], "cartesian_positions_angstrom": [[-3.693, 3.895, -17.222], [-0.753, 3.9, -17.176], [-6.641, 3.916, -17.195], [-9.587, 1.145, -17.187], [-9.576, 3.916, -17.188], [-3.705, 1.128, -17.153], [-0.78, 1.128, -17.15], [-6.63, 1.142, -17.16], [-9.595, 1.158, -14.361], [-3.75, 3.964, -14.305], [-0.758, 3.877, -14.258], [-6.674, 3.924, -14.257], [-0.77, 1.103, -14.244], [-3.722, 1.175, -14.227], [-6.662, 1.153, -14.244], [-9.589, 3.936, -14.167], [-3.042, 3.32, -12.011], [-9.58, 3.959, -11.332], [-0.633, 3.364, -11.295], [-6.591, 3.941, -11.257], [-3.894, 1.296, -10.868], [-4.382, 4.62, -10.522], [-9.812, 1.253, -10.139], [-6.066, 1.904, -9.889], [-0.128, 5.368, -9.819], [-1.708, 1.634, -9.809], [-7.64, 0.054, -9.738], [-9.779, 2.696, -7.992], [-3.928, 4.15, -8.006], [-7.834, 4.194, -7.785], [-1.938, 2.809, -7.771], [-11.723, 4.149, -7.773], [-5.88, 2.825, -7.723], [0.03, 0.019, -5.859], [-7.873, 0.013, -5.846], [-3.915, -0.028, -5.97], [-1.967, 1.369, -5.867], [-9.793, 1.421, -5.914], [-5.875, 1.352, -5.858], [-9.802, 2.772, -3.921], [-5.881, 2.772, -3.921], [-1.96, 2.772, -3.921], [0.0, 4.158, -3.921], [-7.841, 4.158, -3.921], [-3.921, 4.158, -3.921], [-7.841, 0.0, -1.96], [-3.921, 0.0, -1.96], [0.0, 0.0, -1.96], [-9.802, 1.386, -1.96], [-5.881, 1.386, -1.96], [-1.96, 1.386, -1.96], [-5.881, 2.772, 0.0], [-1.96, 2.772, 0.0], [-9.802, 2.772, 0.0], [-7.841, 4.158, 0.0], [-3.921, 4.158, 0.0], [0.0, 4.158, 0.0], [-3.921, 0.0, 1.96], [0.0, 0.0, 1.96], [-7.841, 0.0, 1.96], [-5.881, 1.386, 1.96], [-1.96, 1.386, 1.96], [-9.802, 1.386, 1.96], [-1.96, 2.772, 3.921], [-9.802, 2.772, 3.921], [-5.881, 2.772, 3.921], [-3.921, 4.158, 3.921], [0.0, 4.158, 3.921], [-7.841, 4.158, 3.921], [0.04, -0.015, 5.916], [-7.886, -0.02, 5.919], [-3.926, 0.015, 5.852], [-1.944, 1.363, 5.848], [-9.802, 1.418, 5.939], [-5.904, 1.368, 5.851], [-5.912, 2.819, 7.748], [-1.934, 2.817, 7.739], [-3.919, 4.224, 7.826], [-11.707, 4.124, 7.885], [-7.913, 4.121, 7.896], [-9.815, 2.602, 8.072], [-6.048, 1.424, 9.669], [-3.914, 0.29, 9.682], [-1.795, 1.459, 9.685], [-7.829, 5.367, 9.978], [-0.074, 5.318, 9.996], [-9.83, 1.303, 10.314], [-6.315, 3.402, 11.151], [-1.47, 3.373, 11.161], [-3.824, 4.189, 11.349], [-9.81, 2.391, 13.345], [-0.996, 2.453, 13.354], [-6.883, 2.426, 13.422], [-9.822, 5.164, 13.514], [-6.97, 5.206, 13.545], [-0.917, 5.226, 13.547], [-3.933, 5.256, 13.576], [-3.953, 2.455, 13.681], [-9.822, 2.44, 16.361], [-9.813, 5.214, 16.408], [-0.995, 5.248, 16.407], [-6.873, 5.238, 16.415], [-0.97, 2.477, 16.454], [-6.902, 2.468, 16.45], [-3.934, 5.203, 16.483], [-3.931, 2.438, 16.476], [-0.984, 5.226, 19.353], [-9.814, 2.448, 19.335], [-6.882, 5.221, 19.365], [-3.931, 2.445, 19.387], [-9.814, 5.223, 19.346], [-6.874, 2.45, 19.335], [-3.933, 5.218, 19.363], [-0.991, 2.456, 19.347]]}, "structure_relaxed_in_r2scan": {"lattice_angstrom": [[0.0, 5.545, 0.0], [-11.762, 0.0, 0.0], [-3.16, -1.435, 39.462]], "species": ["Y", "As", "As", "As", "Y", "As", "Y", "Y", "Y", "As", "Y", "Y", "As", "Y", "As", "As", "Ge", "Y", "Ge", "Ge", "Si", "Si", "Ge", "Ge", "Si", "Ge", "Si", "Si", "Ge", "Ge", "Si", "Ge", "Si", "Si", "Si", "Si", "Ge", "Ge", "Ge", "Si", "Si", "Si", "Ge", "Ge", "Ge", "Si", "Si", "Si", "Ge", "Ge", "Ge", "Si", "Si", "Si", "Ge", "Ge", "Ge", "Si", "Si", "Si", "Ge", "Ge", "Ge", "Si", "Si", "Si", "Ge", "Ge", "Ge", "Si", "Si", "Si", "Ge", "Ge", "Ge", "Si", "Si", "Ge", "Ge", "Ge", "Si", "Ge", "Si", "Ge", "Si", "Si", "Ge", "Ge", "Si", "Ge", "Y", "As", "As", "As", "Y", "Y", "As", "Y", "As", "Y", "As", "As", "Y", "Y", "Y", "As", "Y", "Y", "Y", "Y", "As", "As", "As", "As"], "cartesian_positions_angstrom": [[-3.706, 3.886, -17.208], [-0.768, 3.888, -17.16], [-6.655, 3.9, -17.192], [-9.6, 1.134, -17.185], [-9.59, 3.906, -17.198], [-3.719, 1.116, -17.152], [-0.785, 1.118, -17.139], [-6.648, 1.129, -17.167], [-9.609, 1.149, -14.351], [-3.78, 3.942, -14.261], [-0.782, 3.871, -14.25], [-6.698, 3.921, -14.272], [-0.79, 1.093, -14.19], [-3.75, 1.161, -14.237], [-6.694, 1.147, -14.206], [-9.61, 3.926, -14.2], [-3.024, 3.367, -11.964], [-9.583, 3.969, -11.391], [-0.608, 3.363, -11.258], [-6.593, 3.927, -11.256], [-3.92, 1.328, -10.885], [-4.384, 4.619, -10.459], [-9.816, 1.269, -10.142], [-6.111, 1.891, -9.89], [-0.142, 5.358, -9.82], [-1.714, 1.632, -9.813], [-7.65, 0.024, -9.738], [-9.773, 2.688, -7.982], [-3.92, 4.148, -7.987], [-7.825, 4.194, -7.778], [-1.927, 2.798, -7.766], [-11.721, 4.149, -7.774], [-5.879, 2.808, -7.729], [0.037, 0.015, -5.855], [-7.87, 0.012, -5.837], [-3.912, -0.015, -5.959], [-1.96, 1.366, -5.862], [-9.79, 1.42, -5.908], [-5.878, 1.353, -5.855], [-9.802, 2.772, -3.921], [-5.881, 2.772, -3.921], [-1.96, 2.772, -3.921], [0.0, 4.158, -3.921], [-7.841, 4.158, -3.921], [-3.921, 4.158, -3.921], [-7.841, 0.0, -1.96], [-3.921, 0.0, -1.96], [0.0, 0.0, -1.96], [-9.802, 1.386, -1.96], [-5.881, 1.386, -1.96], [-1.96, 1.386, -1.96], [-5.881, 2.772, 0.0], [-1.96, 2.772, 0.0], [-9.802, 2.772, 0.0], [-7.841, 4.158, 0.0], [-3.921, 4.158, 0.0], [0.0, 4.158, 0.0], [-3.921, 0.0, 1.96], [0.0, 0.0, 1.96], [-7.841, 0.0, 1.96], [-5.881, 1.386, 1.96], [-1.96, 1.386, 1.96], [-9.802, 1.386, 1.96], [-1.96, 2.772, 3.921], [-9.802, 2.772, 3.921], [-5.881, 2.772, 3.921], [-3.921, 4.158, 3.921], [0.0, 4.158, 3.921], [-7.841, 4.158, 3.921], [0.036, -0.004, 5.894], [-7.881, -0.016, 5.904], [-3.927, 0.016, 5.853], [-1.952, 1.364, 5.848], [-9.801, 1.415, 5.929], [-5.9, 1.372, 5.858], [-5.911, 2.818, 7.76], [-1.932, 2.816, 7.736], [-3.918, 4.227, 7.836], [-11.706, 4.124, 7.853], [-7.912, 4.125, 7.88], [-9.813, 2.601, 8.047], [-6.051, 1.436, 9.7], [-3.914, 0.309, 9.703], [-1.784, 1.47, 9.698], [-7.852, 5.377, 9.944], [-0.039, 5.333, 9.948], [-9.83, 1.319, 10.292], [-6.301, 3.433, 11.182], [-1.407, 3.428, 11.139], [-3.774, 4.182, 11.351], [-9.812, 2.412, 13.372], [-0.984, 2.48, 13.373], [-6.913, 2.428, 13.464], [-9.827, 5.183, 13.44], [-6.954, 5.205, 13.52], [-0.929, 5.245, 13.512], [-3.934, 5.249, 13.594], [-3.961, 2.45, 13.659], [-9.823, 2.457, 16.359], [-9.812, 5.233, 16.389], [-0.995, 5.256, 16.395], [-6.872, 5.238, 16.412], [-0.97, 2.486, 16.45], [-6.898, 2.467, 16.454], [-3.931, 5.214, 16.508], [-3.931, 2.445, 16.473], [-0.982, 5.239, 19.352], [-9.814, 2.461, 19.339], [-6.884, 5.231, 19.366], [-3.934, 2.455, 19.401], [-9.814, 5.233, 19.338], [-6.874, 2.459, 19.347], [-3.932, 5.226, 19.386], [-0.993, 2.468, 19.342]]}}, {"contact_face": "(110)", "contact_strains_percent": [-4.8, -4.8], "area_angstrom2": 65.2, "formula": "As19Ge41Si39Y21", "electron_barrier_eV": 0.64, "hole_barrier_eV": 0.4, "interface_energy_J_per_m2": 1.11, "rough_electron_barriers_at_the_semiconductors_upper_and_lower_faces_from_the_field_in_its_middle_eV": [0.59, 0.69], "k_mesh": [4, 4, 1], "largest_force_eV_per_angstrom": 0.089, "relaxation_settled": true, "thickest_mixed_layer_angstrom": 0.0, "contact_atoms": 40, "contact_atoms_over_3.6_angstrom_from_the_semiconductors": 27, "structure_from_the_learned_potential": {"lattice_angstrom": [[3.921, 5.545, 0.0], [-7.841, 5.545, 0.0], [2.752, -1.591, 40.728]], "species": ["Y", "As", "As", "Y", "Y", "As", "Y", "Y", "Y", "As", "As", "Ge", "Ge", "Si", "Si", "Ge", "Ge", "Si", "Si", "Ge", "Ge", "Si", "Ge", "Si", "Si", "Si", "Ge", "Ge", "Si", "Ge", "Si", "Si", "Si", "Ge", "Ge", "Ge", "Si", "Si", "Si", "Ge", "Ge", "Ge", "Si", "Si", "Si", "Ge", "Ge", "Ge", "Si", "Si", "Si", "Ge", "Ge", "Ge", "Si", "Si", "Si", "Ge", "Ge", "Ge", "Si", "Si", "Si", "Ge", "Ge", "Ge", "Si", "Si", "Si", "Ge", "Ge", "Ge", "Ge", "Ge", "Ge", "Si", "Si", "Si", "Ge", "Si", "Si", "Si", "Ge", "Ge", "Ge", "Ge", "Si", "Si", "Ge", "Si", "As", "As", "Ge", "Y", "Y", "Y", "Y", "Y", "Y", "As", "As", "As", "Y", "As", "Y", "As", "Y", "As", "Y", "As", "Y", "As", "Y", "As", "Y", "As", "Y", "As", "Y", "As"], "cartesian_positions_angstrom": [[-0.473, 1.348, -16.331], [0.814, 5.975, -16.248], [-5.667, 7.812, -16.224], [-1.779, 5.134, -16.206], [-3.073, 8.816, -16.157], [-4.361, 4.178, -16.102], [1.493, 4.102, -14.225], [0.208, 7.791, -14.117], [-5.035, 6.095, -14.019], [-2.402, 6.988, -13.903], [-3.796, 10.772, -13.907], [-0.858, 2.166, -13.694], [-3.956, 4.168, -11.942], [-5.944, 8.198, -11.845], [-1.995, 8.187, -11.84], [0.067, 4.462, -11.804], [-3.96, 9.604, -11.697], [-1.814, 2.946, -11.658], [-3.944, 5.44, -9.875], [-1.996, 6.858, -9.833], [-5.856, 6.918, -9.826], [-3.912, 11.116, -9.82], [-1.919, 1.448, -9.776], [0.043, 5.617, -9.756], [-1.986, 8.282, -7.883], [-5.872, 8.309, -7.854], [-3.919, 9.706, -7.864], [-3.934, 4.121, -7.861], [-1.929, 2.802, -7.816], [0.034, 4.186, -7.83], [-3.928, 5.528, -5.9], [-7.835, 5.539, -5.891], [0.008, 5.558, -5.87], [-1.968, 6.926, -5.892], [-5.875, 6.929, -5.885], [1.975, 6.936, -5.874], [-1.96, 8.317, -3.921], [-5.881, 8.317, -3.921], [-1.96, 2.772, -3.921], [-3.921, 4.158, -3.921], [-3.921, 9.703, -3.921], [0.0, 4.158, -3.921], [-3.921, 5.545, -1.96], [0.0, 0.0, -1.96], [0.0, 5.545, -1.96], [-1.96, 6.931, -1.96], [-5.881, 6.931, -1.96], [1.96, 6.931, -1.96], [-1.96, 8.317, 0.0], [-5.881, 8.317, 0.0], [-1.96, 2.772, 0.0], [-3.921, 4.158, 0.0], [-3.921, 9.703, 0.0], [0.0, 4.158, 0.0], [-3.921, 5.545, 1.96], [-7.841, 5.545, 1.96], [0.0, 5.545, 1.96], [-1.96, 6.931, 1.96], [-5.881, 6.931, 1.96], [1.96, 6.931, 1.96], [-1.96, 8.317, 3.921], [1.96, 2.772, 3.921], [-1.96, 2.772, 3.921], [-3.921, 4.158, 3.921], [-3.921, 9.703, 3.921], [0.0, 4.158, 3.921], [-3.927, 5.548, 5.885], [-7.849, 5.536, 5.884], [0.004, 5.545, 5.886], [-1.957, 6.928, 5.888], [-5.891, 6.928, 5.89], [1.962, 6.936, 5.882], [-3.931, 9.669, 7.832], [-3.93, 4.165, 7.85], [0.006, 4.176, 7.86], [-1.96, 2.797, 7.831], [-1.961, 8.306, 7.861], [-5.899, 8.292, 7.873], [-1.926, 1.402, 9.773], [-3.954, 11.032, 9.796], [-3.945, 5.566, 9.81], [0.025, 5.585, 9.816], [-1.965, 6.905, 9.826], [-5.929, 6.888, 9.838], [-3.888, 4.09, 11.669], [-0.004, 4.135, 11.721], [-2.006, 8.354, 11.744], [-5.892, 8.275, 11.8], [-3.977, 9.816, 11.832], [-1.939, 2.615, 11.838], [-6.188, 7.12, 13.851], [0.312, 5.354, 13.873], [-4.919, 3.479, 13.903], [2.934, 6.247, 13.994], [-2.231, 4.359, 14.111], [-3.659, 8.157, 14.137], [0.978, 3.478, 16.063], [-0.322, 7.144, 16.07], [-5.562, 5.357, 16.074], [-1.622, 2.514, 16.113], [-2.942, 6.25, 16.111], [-4.263, 9.993, 16.131], [-3.594, 8.107, 18.224], [-6.207, 7.185, 18.19], [2.941, 6.257, 18.229], [0.327, 5.32, 18.183], [-2.288, 4.394, 18.213], [-0.98, 9.022, 18.175], [0.979, 3.492, 20.306], [-1.634, 2.559, 20.324], [-0.324, 7.168, 20.288], [-2.937, 6.24, 20.315], [-5.554, 5.329, 20.289], [-4.248, 9.956, 20.328], [-2.278, 4.395, 22.423], [-0.966, 8.994, 22.4], [-3.594, 8.089, 22.398], [-6.224, 7.204, 22.426], [2.936, 6.276, 22.428], [0.327, 5.347, 22.464]]}, "structure_relaxed_in_r2scan": {"lattice_angstrom": [[3.921, 5.545, 0.0], [-7.841, 5.545, 0.0], [2.77, -1.627, 40.735]], "species": ["Y", "As", "As", "Y", "Y", "As", "Y", "Y", "Y", "As", "As", "Ge", "Ge", "Si", "Si", "Ge", "Ge", "Si", "Si", "Ge", "Ge", "Si", "Ge", "Si", "Si", "Si", "Ge", "Ge", "Si", "Ge", "Si", "Si", "Si", "Ge", "Ge", "Ge", "Si", "Si", "Si", "Ge", "Ge", "Ge", "Si", "Si", "Si", "Ge", "Ge", "Ge", "Si", "Si", "Si", "Ge", "Ge", "Ge", "Si", "Si", "Si", "Ge", "Ge", "Ge", "Si", "Si", "Si", "Ge", "Ge", "Ge", "Si", "Si", "Si", "Ge", "Ge", "Ge", "Ge", "Ge", "Ge", "Si", "Si", "Si", "Ge", "Si", "Si", "Si", "Ge", "Ge", "Ge", "Ge", "Si", "Si", "Ge", "Si", "As", "As", "Ge", "Y", "Y", "Y", "Y", "Y", "Y", "As", "As", "As", "Y", "As", "Y", "As", "Y", "As", "Y", "As", "Y", "As", "Y", "As", "Y", "As", "Y", "As", "Y", "As"], "cartesian_positions_angstrom": [[-0.489, 1.367, -16.365], [0.794, 5.996, -16.224], [-5.688, 7.827, -16.212], [-1.8, 5.174, -16.243], [-3.087, 8.835, -16.198], [-4.369, 4.208, -16.087], [1.475, 4.126, -14.238], [0.196, 7.843, -14.127], [-5.05, 6.131, -14.014], [-2.403, 7.017, -13.882], [-3.813, 10.778, -13.884], [-0.812, 2.132, -13.668], [-3.958, 4.175, -11.933], [-5.905, 8.228, -11.825], [-1.991, 8.194, -11.814], [0.06, 4.419, -11.792], [-3.936, 9.614, -11.643], [-1.826, 2.914, -11.635], [-3.943, 5.436, -9.851], [-1.992, 6.847, -9.826], [-5.841, 6.93, -9.81], [-3.895, 11.134, -9.788], [-1.924, 1.434, -9.754], [0.049, 5.597, -9.749], [-1.983, 8.276, -7.87], [-5.861, 8.318, -7.848], [-3.906, 9.71, -7.848], [-3.936, 4.116, -7.852], [-1.928, 2.8, -7.81], [0.033, 4.183, -7.824], [-3.928, 5.526, -5.895], [-7.831, 5.545, -5.881], [0.014, 5.553, -5.868], [-1.966, 6.919, -5.888], [-5.871, 6.934, -5.885], [1.975, 6.938, -5.872], [-1.96, 8.317, -3.921], [-5.881, 8.317, -3.921], [-1.96, 2.772, -3.921], [-3.921, 4.158, -3.921], [-3.921, 9.703, -3.921], [0.0, 4.158, -3.921], [-3.921, 5.545, -1.96], [0.0, 0.0, -1.96], [0.0, 5.545, -1.96], [-1.96, 6.931, -1.96], [-5.881, 6.931, -1.96], [1.96, 6.931, -1.96], [-1.96, 8.317, 0.0], [-5.881, 8.317, 0.0], [-1.96, 2.772, 0.0], [-3.921, 4.158, 0.0], [-3.921, 9.703, 0.0], [0.0, 4.158, 0.0], [-3.921, 5.545, 1.96], [-7.841, 5.545, 1.96], [0.0, 5.545, 1.96], [-1.96, 6.931, 1.96], [-5.881, 6.931, 1.96], [1.96, 6.931, 1.96], [-1.96, 8.317, 3.921], [1.96, 2.772, 3.921], [-1.96, 2.772, 3.921], [-3.921, 4.158, 3.921], [-3.921, 9.703, 3.921], [0.0, 4.158, 3.921], [-3.926, 5.548, 5.885], [-7.851, 5.535, 5.877], [0.006, 5.549, 5.879], [-1.958, 6.933, 5.889], [-5.893, 6.928, 5.883], [1.964, 6.94, 5.878], [-3.937, 9.669, 7.817], [-3.924, 4.17, 7.853], [0.01, 4.183, 7.848], [-1.953, 2.807, 7.821], [-1.959, 8.316, 7.858], [-5.902, 8.292, 7.857], [-1.929, 1.42, 9.752], [-3.963, 11.037, 9.761], [-3.93, 5.589, 9.794], [0.023, 5.601, 9.8], [-1.957, 6.934, 9.827], [-5.932, 6.886, 9.821], [-3.842, 4.134, 11.682], [0.01, 4.156, 11.698], [-2.01, 8.466, 11.687], [-5.908, 8.279, 11.765], [-4.023, 9.844, 11.815], [-1.902, 2.629, 11.818], [-6.213, 7.148, 13.831], [0.32, 5.335, 13.861], [-4.922, 3.432, 13.855], [2.931, 6.235, 13.993], [-2.194, 4.317, 14.122], [-3.682, 8.13, 14.116], [0.984, 3.466, 16.104], [-0.318, 7.128, 16.115], [-5.555, 5.334, 16.117], [-1.623, 2.495, 16.103], [-2.941, 6.232, 16.055], [-4.251, 9.974, 16.093], [-3.592, 8.095, 18.229], [-6.205, 7.17, 18.184], [2.946, 6.235, 18.232], [0.327, 5.306, 18.181], [-2.286, 4.38, 18.225], [-0.98, 9.008, 18.16], [0.979, 3.482, 20.307], [-1.63, 2.547, 20.316], [-0.322, 7.16, 20.295], [-2.935, 6.23, 20.305], [-5.552, 5.323, 20.303], [-4.245, 9.939, 20.324], [-2.276, 4.388, 22.41], [-0.961, 8.975, 22.409], [-3.592, 8.085, 22.395], [-6.221, 7.188, 22.444], [2.938, 6.266, 22.414], [0.33, 5.339, 22.464]]}}], "notes_on_the_results": {"notes": ["the search could add or remove atoms at the chemical potentials given, as if from a reservoir, and the interface energy includes what that gained; had the two crystals been their only source, with pure elements left over, the same cells would give 1.72 J/m², or less if those elements reacted in turn"]}, "run_times": ["structure search with the learned potential PET-MAD, 3 runs (74 to 120 atoms): 239 to 582 s each on 16 vCPUs (Intel Xeon).", "r²SCAN relaxation in our DFT code, 3 runs (74 to 120 atoms): 33 to 159 s each on 16 vCPUs (AMD EPYC).", "r²SCAN single point in our DFT code (74 atoms): 186 s on 16 vCPUs (Intel Xeon).", "r²SCAN single point in our DFT code, 2 runs (114 to 120 atoms): 120 to 124 s each on 16 vCPUs (AMD EPYC)."]}